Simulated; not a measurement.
{"formula": "Sr2PtZn", "space_group": "Amm2", "property": "orbital make-up of the electronic states", "method": {"name": "r²SCAN, with Löwdin's projections of the states", "program": "our DFT code", "known_error": "In our tests on 61 crystals, our DFT code and VASP agreed within 0.05 eV on a centre and 1 point on a share nine times in ten, but another choice of orbitals often changes a share by 10 to 60% of itself, and typically moves a centre by 0.1 eV, or by 0.3 for an early metal's d and 0.7 for a metal's p."}, "notes": ["Our DFT code projects the states on free atoms' orbitals, made orthogonal by Löwdin's method, and our own script averages over energy, so counts and shares are approximate.", "A shell's centre is the mean energy of the middle 80% of its filled states, over all its element's atoms, and its marks are the means around their 10% and 90% points. Its count includes its share of the bonds, so a formally empty shell has one too.", "In our tests against measurement (in arXiv:1505.05245 and arXiv:2007.11150), r²SCAN put the d states of Zn and Cd 1.6 to 3.2 eV too high.", "Energies are from the Fermi level, and states are counted down to −12 eV, or −17 for Zn 3d. A shell may have gaps between its marks, so its centre is a mean and needn't be a level. Weight in a distant band can pull a mark far out, and the centre too.", "Densities of states are of both spins, and are converged to about 5%, except beside narrow peaks and in dips. Those at the Fermi level are averaged over about 0.1 eV, so beside a steep edge they take in its tail.", "The rest of the states lies in shells that aren't named, such as most elements' outer s, or in no orbital, as between the atoms. Most metals' empty p shells aren't projected on, so their neighbours' counts and shares take in part of that weight.", "The empty d shell of Sr is projected on for the shares, and not for the counts.", "The d shell of Sr is wide enough to take in part of the neighbours' states, so its weight at the Fermi level can be too high.", "These states are calculated without spin–orbit coupling, which would split Pt 5d."], "values": {"filled_shells": {"Pt 5d": {"electrons_per_atom": 9.5, "centre_eV": -2.94, "lower_mark_eV": -3.6, "upper_mark_eV": -2.3}, "Zn 3d": {"electrons_per_atom": 10.0, "centre_eV": -7.45, "lower_mark_eV": -7.5, "upper_mark_eV": -7.4}}, "states_at_the_fermi_level_per_eV_per_atom": 0.51, "mean_states_per_eV_per_atom_in_ranges_from_the_fermi_level": {"−1.5 to 0 eV": 0.33, "−0.3 to 0 eV": 0.48, "0 to 0.3 eV": 0.61, "0 to 1.5 eV": 0.82}, "shares_at_the_fermi_level_percent": {"Sr 4d": 55, "Pt 5d": 6, "the rest": 38}, "states_at_the_fermi_level_per_eV_per_atom_of_its_element": {"Sr 4d": 0.57, "Pt 5d": 0.13, "Zn 3d": 0.007}}, "structure": {"cell": {"a": 4.434, "b": 4.518, "c": 11.404}, "sites": [["Sr", "2a", 0, 0, 0], ["Sr", "2b", 0.5, 0, 0.2827], ["Pt", "2a", 0, 0, 0.6998], ["Zn", "2b", 0.5, 0, 0.5875]], "relaxed_in": "r²SCAN", "starting_structure": "a calculated one from the Alexandria database"}, "ground_state": {"method": "r²SCAN", "program": "our DFT code", "energy_above_hull_meV_per_atom": 6, "magnetic_order": "none"}, "notes_on_the_results": {"notes": ["Within 1.5 eV of the Fermi level the density of states, per eV and atom and averaged over about 0.1 eV, is highest (1.18) at the upper end of that range. Within 1.5 eV of the Fermi level it is lowest (0.090) at −1.45 eV.", "The remaining notes are on the crystal's structure and ground state.", "The crystal lies 6 meV per atom above another structure of this formula, one built by analogy with a form of Sr₂PtCu, in space group P2_1/m."]}, "run_times": {"this_property": ["Our DFT code, r²SCAN single point with density of states, 2 runs (4 atoms, 648 k-points, 3,840-point k-mesh for the density of states): 39 to 40 s each on 16 vCPUs (Intel Xeon).", "Of these, the runs added for the analysis of the shells (methods run: r²SCAN) used 11 vCPU-minutes.", "Of these, the runs added for the analysis of the Fermi level (methods run: r²SCAN) used 10 vCPU-minutes.", "A calculation may also rest on runs that weren't added for it."]}}